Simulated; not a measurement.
{"formula": "K2MnBr2Cl2", "space_group": "Immm", "property": "band gap", "method": {"name": "HSE06, without phonons or spin–orbit coupling", "program": "dft"}, "notes": ["Whether the gap is direct is judged in the zone of the magnetic cell, which is twice as large as the crystal's primitive cell and folds its bands.", "Excitations within a partly filled d shell can absorb light far below this gap.", "The remaining notes are on the crystal's structure and ground state.", "r²SCAN+U+rVV10 can choose the wrong magnetic order, or give one to a crystal that really has none."], "structure": {"cell": {"a": 4.104, "b": 7.179, "c": 13.508}, "sites": [["K", "4i", 0, 0, 0.3442], ["Mn", "2b", 0, 0.5, 0.5], ["Br", "4g", 0, 0.257, 0], ["Cl", "4j", 0.5, 0, 0.1813]], "relaxed_in": "r²SCAN+U+rVV10 (U = 1.7 eV on Mn)", "starting_structure": "a calculated one from the Alexandria database"}, "values": {"band_gap_eV": 4.66, "gap_type": "indirect", "least_direct_gap_eV": 4.95, "sizes_of_the_largest_moments_within_atomic_spheres_μB": {"Mn": 4.44}}, "ground_state": {"method": "r²SCAN+U+rVV10", "program": "dft", "energy_above_hull_meV_per_atom": 47, "band_gap_eV": 4.02, "magnetic_order": "antiferromagnetic"}, "notes_on_the_results": {"on_the_method": {"known_error": "We have no test on such salts of divalent manganese, and in our tests on ten ionic halides without moments, to which it gave 4 to 6 eV, HSE06 was 1.1 to 2.6 eV narrower than the measured band gap."}}, "run_times": {"this_property": ["HSE06 single point with band energies (14 atoms, 20 k-points, bands at 5 k-points, spin-polarised): 41 s on 16 vCPUs (Intel Xeon)."]}}